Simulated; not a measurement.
{"formula": "FeOF", "space_group": "Pnma", "property": "lattice thermal conductivity", "of": {"temperature_K": 600}, "method": {"name": "the phonons' Boltzmann equation with three-phonon, four-phonon and isotope scattering but none by spins, and wave-like tunnelling between branches, on forces from r²SCAN+U", "program": "The DFT code, phono3py 4.13 and FourPhonon 1.3, with our own scripts for the force constants", "known_error": "In our test of r²SCAN near 300 K on 7 crystals with such strongly damped phonons, it was typically a factor of 1.4 from the measured value, and mostly too low. None of those was a metal or a magnet, or held hydrogen."}, "notes": ["The crystal is taken as perfectly ordered, and any mixing of its elements on one kind of site, as in a solid solution, would usually lower the conductivity, and greatly if their masses differ widely.", "The conductivity is a mean over directions, for the perfect lattice as it is at 0 K, whether or not that survives to this temperature.", "The force constants were fitted to the forces in 118 randomly displaced supercells, with Born charges found by perturbation theory with PBEsol+U, on the crystal as relaxed in that, with a U of 3.5 eV on Fe.", "The forces are those of the antiferromagnetic state that was calculated, at 0 K. Heat that the spins carry is left out, and so is their scattering of phonons. That scattering would lower the lattice's part, above all where the spins are disordered. In our test at 300 K, MnF₂, MnO and MnTe, and NiO and Fe₂O₃ with a U, came out at 0.7 to 1.4 times their measured conductivities, but Cr₂O₃ at 3.4 times.", "The strongest bonds set the cubic forces' share, which says little of a loosely held atom.", "The carriers' medians are weighted by the heat that each mode carries, and that of the free path needn't be the product of the other two. These medians follow whichever modes still carry the heat, so more scattering can raise them.", "The carriers' speed along a direction is only its part that way, and the figures that name no direction are of the mean.", "Branches are counted from the lowest at each wavevector.", "The phonons' mesh has 765 wavevectors, and a listed mode's share of the heat is that of all its equivalent wavevectors together. The modes nearest Γ also stand for the longer waves that the mesh misses, so their shares, and those of the lowest frequencies, depend on the mesh.", "Tunnelling between branches is in the conductivity, and is left out of the shares of the heat and of the medians.", "The heat capacity and the diffusivity too are the vibrations' alone.", "Wavevectors q are in the reciprocal axes of the conventional cell.", "The remaining notes are on the crystal's structure and ground state.", "In our tests on oxides, the gap in r²SCAN with a U missed measured ones by 0.5 eV on average, and was about as often too wide as too narrow.", "r²SCAN+U can choose the wrong magnetic order, or give one to a crystal that really has none."], "caution": "Some of these results are doubtful; see the notes after them.", "structure": {"cell": {"a": 9.577, "b": 3.037, "c": 4.962}, "sites": [["Fe", "4c", 0.1572, 0.25, 0.0218], ["O", "4c", 0.2714, 0.25, 0.3282], ["F", "4c", 0.4683, 0.25, 0.6928]], "relaxed_in": "r²SCAN+U (U = 2.5 eV on Fe)", "starting_structure": "a calculated one from the Materials Project"}, "values": {"conductivity_W_per_m_K": 3.8, "conductivity_by_axis_W_per_m_K": {"a": 2.7, "b": 5.5, "c": 3.2}, "isotopically_pure_conductivity_W_per_m_K": 3.8, "conductivity_in_100_nm_grains_W_per_m_K": 3.2, "conductivity_by_axis_within_one_100_nm_grain_W_per_m_K": {"a": 2.4, "b": 4.8, "c": 2.5}, "frequency_below_which_heat_is_carried_in_100_nm_grains_cm-1": {"50%": 98, "90%": 398}, "percent_of_heat_by_the_lowest_three_branches_in_100_nm_grains": 49, "lattice_thermal_diffusivity_mm2_per_s": 1.2, "isochoric_heat_capacity_MJ_per_m3_K": 3.23, "heat_carriers": {"median_free_path_nm": 7.2, "median_speed_km_per_s": 3.1, "median_lifetime_ps": 2.2, "percent_of_heat_capacity_that_carries_half_the_heat": 1.9}, "heat_carriers_along_the_best_direction": {"median_speed_km_per_s": 2.7, "median_lifetime_ps": 1.6, "percent_of_heat_capacity_that_carries_half_the_heat": 1.7}, "heat_carriers_along_the_worst_direction": {"median_speed_km_per_s": 2.3, "median_lifetime_ps": 2.4, "percent_of_heat_capacity_that_carries_half_the_heat": 0.73}, "frequency_below_which_heat_is_carried_cm-1": {"50%": 80, "90%": 345}, "percent_of_heat_by_frequency_cm-1": {"0 to 100": 59, "100 to 200": 20, "200 to 300": 10, "300 to 400": 3, "400 to 500": 1, "500 to 600": 4, "over 600": 3}, "percent_of_heat_by_branch": {"1": 25, "2": 18, "3": 12, "4": 13, "5": 5, "6": 2, "7 to 36": 24}, "modes_that_carry_the_most_heat": [{"branch": 2, "at": "q = (0, 0, 1/9)", "equivalent_wavevectors": 2, "frequency_cm-1": 25, "speed_km_per_s": 3.3, "lifetime_ps": 62, "percent_of_heat": 3.2}, {"branch": 1, "at": "q = (0, 1/17, 0)", "equivalent_wavevectors": 2, "frequency_cm-1": 21, "speed_km_per_s": 3.4, "lifetime_ps": 59, "percent_of_heat": 2.7}, {"branch": 3, "at": "q = (0, 0, 1/9)", "equivalent_wavevectors": 2, "frequency_cm-1": 38, "speed_km_per_s": 4.9, "lifetime_ps": 17, "percent_of_heat": 2.0}, {"branch": 1, "at": "q = (1/5, 0, 1/9)", "equivalent_wavevectors": 4, "frequency_cm-1": 24, "speed_km_per_s": 2.5, "lifetime_ps": 40, "percent_of_heat": 1.9}, {"branch": 1, "at": "q = (1/5, 1/17, 1/9)", "equivalent_wavevectors": 8, "frequency_cm-1": 32, "speed_km_per_s": 3.0, "lifetime_ps": 14, "percent_of_heat": 1.7}, {"branch": 1, "at": "q = (1/5, 1/17, 0)", "equivalent_wavevectors": 4, "frequency_cm-1": 27, "speed_km_per_s": 3.0, "lifetime_ps": 25, "percent_of_heat": 1.6}, {"branch": 4, "at": "q = (1/5, 1/17, 1/9)", "equivalent_wavevectors": 8, "frequency_cm-1": 78, "speed_km_per_s": 6.3, "lifetime_ps": 3.0, "percent_of_heat": 1.6}, {"branch": 4, "at": "q = (0, 1/17, 1/9)", "equivalent_wavevectors": 4, "frequency_cm-1": 65, "speed_km_per_s": 6.0, "lifetime_ps": 5.0, "percent_of_heat": 1.4}], "heat_capacity_weighted_anharmonic_linewidth_percent_of_frequency": 6.5, "cubic_forces_at_classical_thermal_displacements_percent_of_harmonic": 25, "four_phonon_percent_of_heat_carrying_phonons_scattering": 15, "tunnelling_percent_of_conductivity": 16}, "ground_state": {"method": "r²SCAN+U", "program": "dft", "energy_above_hull_meV_per_atom": 19, "magnetic_order": "antiferromagnetic"}, "notes_on_the_results": {"notes": ["The conductivity would be 16% higher without four-phonon scattering, and unchanged in the relaxation-time approximation.", "Our own correction for the longest sound waves, which phono3py's mesh samples poorly, gives 9% of the conductivity.", "The grains' walls are taken to scatter every phonon. The conductivity in grains includes 0.60 W/(m K) of tunnelling, which was calculated again with the walls' scattering added to the modes' widths. The values by axis within one grain include tunnelling.", "Tunnelling isn't calculated again for the mean values without four-phonon scattering and with one isotope of each element, but is held at 0.60 W/(m K).", "By the fitted force constants, the lowest optical mode at Γ is 36 cm⁻¹, moving the atoms mostly along c, with 61% of its kinetic energy on Fe and 33% on O; and the lowest mode of the waves that double the cell, at q = (1/2, 0, 0), is 34 cm⁻¹, moving the atoms mostly along c, with 63% of its kinetic energy on Fe, 24% on O and 12% on F. Under 40 cm⁻¹ the fit can be off by tens of cm⁻¹, and can hide a weak instability. A mode can be low because its atoms are heavy, so these shares needn't show which atom is held most loosely.", "At 600 K its phonons are strongly damped. Heat then also shifts their frequencies, which is left out, and can change the value by a third or more.", "A separate calculation of its harmonic spectrum, by frozen waves, found no imaginary mode at its own wavevectors.", "The remaining notes are on the crystal's structure and ground state.", "Another structure of this formula, one from the Materials Project in space group P4_2/m, lies 17 meV per atom below the crystal."]}, "run_times": {"this_property": ["Drawing of randomly displaced supercells: 1 s on 4 vCPUs (AMD EPYC).", "r²SCAN+U single point, 120 runs (spin-polarised): from 7 s (48 atoms, 2×2×2 k-mesh) to 50 s (60 atoms, 12 k-points) on 16 vCPUs, summing to 47 min.", "r²SCAN+U single point, 2 runs (36 atoms, 8 k-points, spin-polarised): 27 to 33 s each on 4 vCPUs (Intel Xeon).", "PBEsol+U single point, 2 runs (12 atoms, spin-polarised): 14 s (64 k-points) and 32 s (270 k-points) on 4 vCPUs (Intel Xeon).", "PBEsol+U relaxation (12 atoms, 64 k-points, spin-polarised, 6 steps): 26 s on 4 vCPUs (Intel Xeon).", "PBEsol+U single point with band energies (12 atoms, 270 k-points, bands at 100 k-points, spin-polarised): 20 s on 16 vCPUs (Intel Xeon).", "PBEsol+U single point with band energies, 2 runs (12 atoms, 270 k-points, spin-polarised): 28 s (bands at 7 k-points) and 56 s (bands at 15 k-points) on 4 vCPUs (Intel Xeon).", "PBEsol+U DFPT permittivity and Born charges with their ground state (12 atoms, 96 k-points, further k-points of its own for the field's response, spin-polarised): 32 s on 16 vCPUs (Intel Xeon).", "phono3py and FourPhonon, phonon Boltzmann transport with three-phonon scattering and randomly sampled four-phonon processes, after a fit of force constants to given forces (12 atoms, 765 three-phonon q-points): 3.0 min on 16 vCPUs (AMD EPYC).", "Together these used 14 vCPU-hours."]}}